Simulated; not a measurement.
{"formula": "Hf2Sn", "space_group": "Pnma", "property": "optical response and colour of a metal", "method": {"name": "r²SCAN", "program": "our DFT code", "known_error": "In our tests on 21 metals, its reflectance near 633 nm missed the measured one by 4 percentage points in the median, but by 19 to 28 in copper, TiN and AuAl₂, and in an earlier test by 38 in VN."}, "notes": ["The spectrum is that of independent particles, without local fields or spin–orbit coupling. The free electrons' damping isn't calculated, but taken as 0.1 eV. The transitions between bands are smeared by 0.1 eV, and their lifetimes, which would smooth peaks and dips, are left out.", "A reflectance is a flat surface's at normal incidence, and the colour is that of its mirror reflection in daylight. They and ε are means over polarisations. The film is free-standing and has that mean ε, and the sunlight is AM1.5G. The sphere is far smaller than the wavelength, and a value for a range is a mean over photon energy.", "The lowest plasmon is taken as the first energy at which ε₁ rises through zero with an ε₂ under 2, or under 5 if that zero is sharp. The strongest peak of energy loss can lie far higher. Over 8 eV ε₁ often grazes zero, so the plasmon can be many eV wide, and another zero could have counted. Its energy hasn't been tested against measurement."], "caution": "The crystal's structure or ground state is in some doubt; see the notes after the results.", "values": {"unscreened_plasma_energy_of_free_electrons_eV": 2.24, "least_unscreened_plasma_energy_over_polarisations_eV": 2.0, "polarisation_of_plasmon_and_onset": "along b", "lowest_plasmon_eV": 17.29, "interband_onset_eV": null, "reflectance_percent": {"450 nm": 50, "550 nm": 52, "633 nm": 53, "650 nm": 53}, "permittivity_at_633_nm": {"ε1": 4.3, "ε2": 23}, "interband_ε2": {"0.5 eV": 45, "0.75 eV": 41, "1 eV": 38, "1.25 eV": 29, "1.5 eV": 24, "2 eV": 22, "3 eV": 15, "5 eV": 9.4}, "colour_CIELAB": {"L*": 77, "a*": 0, "b*": 3, "C*": 3}, "sunlight_absorbed_by_an_opaque_piece_percent": 45, "daylight_through_a_10_nm_film_percent": 21, "width_of_hyperbolic_range_eV": 0.0, "absorption_of_a_small_sphere_in_water_um2_per_um3": {"400 to 700 nm": 13, "700 to 1350 nm": 4.7}, "mean_interband_ε2_from_800_to_2500_nm": 35}, "structure": {"cell": {"a": 5.895, "b": 4.789, "c": 9.137}, "sites": [["Hf", "4c", 0.1165, 0.25, 0.1987], ["Hf", "4c", 0.1483, 0.25, 0.5357], ["Sn", "4c", 0.1661, 0.25, 0.8675]], "relaxed_in": "r²SCAN", "starting_structure": "a calculated one from the Alexandria database"}, "ground_state": {"method": "r²SCAN", "program": "our DFT code", "energy_above_hull_meV_per_atom": 28, "magnetic_order": "none"}, "notes_on_the_results": {"notes": ["The free electrons' plasma energy is 2.24 eV (2.0 along a, 2.6 along b and 2.1 along c). The plasmon is given for light polarised along b, where the crystal conducts best. That polarisation's ε₁ first rises through zero at 0.61 eV, but with an ε₂ of 34 that is too damped to count as a plasmon. The lowest zero that is sharp, or has little loss, is the plasmon at 17.29 eV.", "For light polarised along b, the ε₂ of the transitions between bands is already over 1 at 0.3 eV, the lowest energy that is looked at, so no onset is given. A clear window, in which it stays under 1 just above the plasmon, is looked for only where the plasmon lies under 5 eV.", "At 633 nm, depending on the polarisation, it reflects 51% along a, 51% along b and 57% along c, a contrast of 6 points.", "The absorption of a small sphere of it in water has no strong, clear peak between 0.5 and 5 eV, but rises to 56 μm² per μm³ by 5 eV. The sphere's plasmon needs ε₁ near −3.5 and a small ε₂.", "From 3.79 eV to 4.20 eV, ε₁ is negative for one polarisation and positive for another, and that is the widest of several such stretches. But to count as hyperbolic it has to be larger in size than ε₂ in both, and no such range is 0.05 eV wide. Within that stretch it comes nearest at 4.04 eV, where ε is −1.7 + 12i along a, 0.58 + 15i along b and 1.2 + 13i along c.", "The remaining notes are on the crystal's structure and ground state.", "Only estimates put some other structures of this formula higher, so one may still be lower. They rest partly on a stored DFT result in ABINIT's r²SCAN, shifted by a fit to the scale of our DFT code's r²SCAN, and partly on a structure that a learned potential relaxed, and DFT didn't."]}, "run_times": {"this_property": ["Our DFT code, r²SCAN single point with independent-particle optics (12 atoms, 240 k-points, 120-point k-mesh for the optics, 248 bands, k·p interpolation between the k-points): 2.5 min on 4 vCPUs (Intel Xeon 6975P-C)."]}}